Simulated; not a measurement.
{"formula": "MgZnAl14", "space_group": "Amm2", "property": "plasma frequency and Fermi velocity", "method": {"name": "r²SCAN", "program": "The DFT code and BoltzTraP2 26.3.1", "known_error": "In our tests on 28 metals, its plasma frequencies missed the measured ones by 13% in the median and were mostly too high, most of all in the magnets Fe and FeSn, at 1.7 and 2.6 times the measured."}, "notes": ["BoltzTraP2 interpolated the bands from 14113 irreducible k-points. The sums over the Fermi surface are at 300 K, without spin–orbit coupling. The plasma frequency is Drude's, unscreened. All electrons are taken to have one mean free path λ, which isn't calculated. Correlations that make electrons heavier are left out."], "values": {"plasma_frequency_eV": 8.91, "rms_fermi_velocity_1e5_m_per_s": 11.5, "resistivity_times_mean_free_path_1e-16_ohm_m2": 7.63, "lowest_plasma_frequency_eV": 8.52, "highest_plasma_frequency_eV": 9.46, "resistivity_times_mean_free_path_along_best_axis_1e-16_ohm_m2": 7.1, "resistivity_times_mean_free_path_along_worst_axis_1e-16_ohm_m2": 8.12}, "structure": {"cell": {"a": 9.357, "b": 5.644, "c": 9.836}, "sites": [["Mg", "2a", 0, 0, 0], ["Zn", "2a", 0, 0, 0.497], ["Al", "2b", 0.5, 0, 0.4986], ["Al", "2b", 0.5, 0, 0.9982], ["Al", "4c", 0.2469, 0, 0.664], ["Al", "4c", 0.2533, 0, 0.1665], ["Al", "4d", 0, 0.248, 0.2505], ["Al", "4e", 0.5, 0.249, 0.7477], ["Al", "8f", 0.2532, 0.2481, 0.4141]], "relaxed_in": "r²SCAN", "starting_structure": "a calculated one from the Alexandria database"}, "ground_state": {"method": "r²SCAN", "program": "dft", "energy_above_hull_meV_per_atom": 64, "magnetic_order": "none"}, "notes_on_the_results": {"notes": ["The plasma frequency is 9.46 eV along a, 8.72 along b and 8.52 along c, with a root mean square of 8.91. On their own k-mesh, these sums have 0.37 states per eV and atom at the Fermi level.", "The resistivity times λ is 7.10 × 10⁻¹⁶ Ω m² along a, 7.74 along b and 8.12 along c, with a harmonic mean of 7.63."]}, "run_times": {"this_property": ["r²SCAN single point with band energies, 27 runs (16 atoms, 180 k-points): from 10 s (bands at 63 k-points) to 64 s (bands at 1,411 k-points) on 16 vCPUs (AMD EPYC), summing to 18 min.", "BoltzTraP2, band interpolation and Boltzmann transport, 5 runs (16 atoms, 12 bands): from 23 s (365 irreducible k-points) to 56 s (2,496 irreducible k-points) on 4 vCPUs (AMD EPYC), summing to 2.7 min.", "BoltzTraP2, band interpolation and Boltzmann transport, 2 runs (16 atoms, 12 bands): 2.9 min (6,886 irreducible k-points) and 14 min (14,113 irreducible k-points) on 32 vCPUs (AMD EPYC).", "Together these used 14 vCPU-hours."]}}